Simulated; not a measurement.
{"formula": "PbHCl3", "space_group": "P-1", "property": "relaxed structure and formation energy", "method": {"name": "r²SCAN+rVV10", "program": "dft", "known_error": "On molecular and organic crystals with hydrogen in our tests, none with a Hubbard U, it put 14 formation energies 0.1 eV per atom below their measured enthalpies, and made volumes 5% too small, on average. Its competing phases and elements may have used any of our builds. Put on one zero, their energies agreed within 0.13 meV per atom in nine of ten, but about one magnetic run in fifty ended in another state."}, "notes": ["A learned potential took the relaxation's first steps, and DFT finished it. No distortion of lower symmetry was looked for, except any that an order of spins or orbitals brings, so the crystal may be unstable against one.", "The values with spin–orbit coupling rest on a further run, with no atom moved. All the others leave it out. In our tests on four compounds of Pb, formation energies lay 0.12 eV per atom below measured enthalpies on average without the coupling, and 0.03 below with it.", "The hull is built from a list of measured and predicted phases of these elements, in the same method. Most of those were relaxed by a learned potential and then loosely by DFT, which in a few left the potential's cell as it was.", "Without spin–orbit coupling, which lowers free atoms of Tl, Pb, Bi and Po, the cohesive energy is too high.", "The formation energy leaves out zero-point energy, which matters with so much hydrogen.", "A label such as Cl1 counts that element's sites, in the structure's order.", "The formation energy is relative to fcc Pb, H₂ molecules and Cl₂ molecules.", "Our list of phases has no other structure of this formula, so none was compared.", "Without spin–orbit coupling, the gap in r²SCAN+rVV10 of a halide of Tl or Pb is typically about 10% too narrow.", "With spin–orbit coupling a gap in r²SCAN+rVV10 is usually too narrow, so it needn't be nearer the real one than the gap without."], "values": {"formation_energy_eV_per_atom": -1.063, "energy_above_hull_meV_per_atom": 68, "cohesive_energy_eV_per_atom": 2.94, "band_gap_eV": 4.15, "gap_is_direct": false, "least_direct_gap_eV": 4.4, "density_g_per_cm3": 4.03, "volume_Å3_per_atom": 25.92, "magnetic_order": "none", "formation_energy_with_spin_orbit_eV_per_atom": -1.004, "band_gap_with_spin_orbit_eV": 3.5, "least_direct_gap_with_spin_orbit_eV": 3.52, "dimensions_of_bonding": 1, "is_polar": false, "nearest_neighbours_Å": {"H–Cl": 1.33, "Pb–Cl": 2.71}, "neighbours": {"Pb": "7 Cl at 2.71 to 3.35 Å", "H": "1 Cl at 1.33 Å, facing 1 Cl at 2.02 Å (Cl–H···Cl 176°)", "Cl1": "1 H at 2.02 Å (bonded to another atom) and 2 Pb at 2.74 and 2.89 Å (Pb–Cl–Pb 98°)", "Cl2": "3 Pb (1 at 2.71, 1 at 2.91 and 1 at 3.35 Å, the nearest two 100° apart)", "Cl3": "1 H at 1.33 Å and 2 Pb at 3.23 and 3.33 Å (Pb–Cl–Pb 75°)"}, "shortest_distances_of_other_pairs_Å": {"Pb–Pb": 3.99}, "lowest_mixture_of_other_formulas": [{"formula": "PbCl2", "space_group": "Pnma", "share_of_atoms": 0.6, "formation_energy_eV_per_atom": -1.464, "structure_is_from": "the Materials Project"}, {"formula": "HCl", "space_group": "Cmc2_1", "share_of_atoms": 0.4, "formation_energy_eV_per_atom": -0.632, "structure_is_from": "the Materials Project"}], "energy_above_that_mixture_meV_per_atom": 68}, "structure": {"cell": {"a": 5.646, "b": 7.113, "c": 7.052, "alpha": 69.74, "beta": 85.29, "gamma": 77.35}, "sites": [["Pb", "2i", 0.2093, 0.2045, 0.0324], ["H", "2i", 0.2693, 0.647, 0.3292], ["Cl", "2i", 0.0639, 0.4789, 0.2613], ["Cl", "2i", 0.2101, 0.9186, 0.8214], ["Cl", "2i", 0.4113, 0.7598, 0.3608]], "relaxed_in": "r²SCAN+rVV10", "before_relaxation": {"source": "a calculated one from the Alexandria database", "space_group": "P-1", "cell": {"a": 5.908, "b": 7.276, "c": 7.752, "alpha": 73.77, "beta": 82.04, "gamma": 76.71}, "sites": [["Pb", "2i", 0.1864, 0.2021, 0.0355], ["H", "2i", 0.255, 0.6631, 0.2917], ["Cl", "2i", 0.0378, 0.5095, 0.2326], ["Cl", "2i", 0.227, 0.9097, 0.8381], ["Cl", "2i", 0.3919, 0.7692, 0.3254]]}}, "notes_on_the_results": {"notes": ["Through its 7 Cl, Pb shares a face with 1 Pb, edges with 2 Pb, and corners with 2 Pb.", "The strongest bonds, judged by their lengths, form chains and separate HCl groups, and the shortest contact between those is H–Cl at 2.02 Å. Between atoms other than H it is Pb–Cl at 3.23 Å.", "No moments survive from a start with parallel spins.", "The band gap is indirect, from the zone-boundary point k = (0.5, 0, 0) to the zone-boundary point k = (0, 0, 0.5). The least direct gap lies at the zone-boundary point k = (0.5, 0, 0). Here k is in the reciprocal axes of the conventional cell."]}, "run_times": {"relaxation_and_ground_state": ["The learned potential PET-MAD, first guess at the structure, which DFT may not use (10 atoms): 10 s on 4 vCPUs (AMD EPYC).", "r²SCAN+rVV10 single point (10 atoms, 36 k-points, spin-polarised): 6 s on 16 vCPUs (Intel Xeon).", "r²SCAN+rVV10 single point (10 atoms, 36 k-points): 7 s on 4 vCPUs (Intel Xeon).", "r²SCAN+rVV10 relaxation, 3 runs (10 atoms): from 4 s (36 k-points, 2 steps) to 11 s (168 k-points, 2 steps) on 16 vCPUs, summing to 21 s.", "r²SCAN+rVV10 single point with band energies, 2 runs (10 atoms, 36 k-points): 3 s (bands at 46 k-points) and 9 s (bands at 150 k-points) on 16 vCPUs.", "r²SCAN+rVV10+SOC single point with band energies, 2 runs (10 atoms, 36 k-points): 5 s (with a search for the band edges over many further k-points) and 11 s (bands at 15 k-points) on 16 vCPUs.", "Together these used 16 vCPU-minutes."]}}